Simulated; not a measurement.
{"formula": "MgMo2O2(PO4)2", "space_group": "P1", "property": "altermagnetism and spin splitting", "method": {"name": "r²SCAN+U (U = 2.7 eV on Mo)", "program": "dft", "known_error": "Its classing of a given order agreed with a second analysis for all 137 antiferromagnets in our tests, so it is as sure as the calculated order and structure."}, "notes": ["In the calculated order, spins are parallel out to 3.86 Å, and opposed in all of the Mo1–Mo2 pairs at 5.09 Å and in all of the Mo1–Mo1 pairs at 5.27 Å. An element's sites are numbered as they come in the structure. The real crystal's pattern can be another.", "The remaining notes are on the crystal's structure and ground state.", "The gap in r²SCAN+U may be too narrow, but a U on Mo or W can also open a gap in a crystal that is really a metal.", "r²SCAN+U can choose the wrong magnetic order, or give one to a crystal that really has none."], "structure": {"cell": {"a": 5.269, "b": 5.411, "c": 7.33, "alpha": 108.52, "beta": 108.82, "gamma": 93.04}, "sites": [["Mg", "1a", 0, 0, 0], ["Mo", "1a", 0.6827, 0.4416, 0.0723], ["Mo", "1a", 0.6819, 0.9488, 0.5586], ["P", "1a", 0.078, 0.5503, 0.7944], ["P", "1a", 0.3093, 0.3347, 0.3523], ["O", "1a", 0.0191, 0.7889, 0.7213], ["O", "1a", 0.3727, 0.1203, 0.4485], ["O", "1a", 0.3824, 0.5639, 0.8768], ["O", "1a", 0.3886, 0.2548, 0.1557], ["O", "1a", 0.4246, 0.6121, 0.5029], ["O", "1a", 0.6775, 0.0972, 0.833], ["O", "1a", 0.7229, 0.7728, 0.3213], ["O", "1a", 0.9299, 0.2885, 0.626], ["O", "1a", 0.9745, 0.6207, 0.9815], ["O", "1a", 0.9935, 0.2834, 0.2533]], "relaxed_in": "r²SCAN+U (U = 2.7 eV on Mo)", "starting_structure": "a calculated one from the Materials Project"}, "values": {"is_altermagnet": false, "largest_spin_moment_within_a_sphere_μB": 1.63}, "ground_state": {"method": "r²SCAN+U", "program": "dft", "energy_above_hull_meV_per_atom": 106, "magnetic_order": "antiferromagnetic"}, "notes_on_the_results": {"notes": ["It isn't an altermagnet, since a translation takes one spin's atoms to the other's, which makes the two spins' bands the same at every k-point. None of the orders that were searched is one.", "The remaining notes are on the crystal's structure and ground state.", "Another structure of this formula, one from the Materials Project in space group P-1, lies 69 meV per atom below the crystal."]}}